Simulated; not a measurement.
{"formula": "K2MoO3(C2O4)·H2O", "space_group": "P2_1/c", "property": "effective masses", "method": {"name": "r²SCAN+U+rVV10 without spin–orbit coupling or phonons, as the bare bands' conductivity masses, averaged over each edge's carriers at 300 K", "program": "The DFT code and BoltzTraP2 26.3.1"}, "notes": ["A carrier's mass is the harmonic mean over directions.", "The distance to the next band is the least at one k-point, among the states within 0.1 eV of the edge.", "A density-of-states mass gives the effective density of states at 300 K, and can lie under the conductivity mass where a band isn't parabolic.", "Values are capped at 50 mₑ. A heavier mass is only rough, and the interpolation's noise can make it far too light.", "Coordinates of k are in the reciprocal axes of the conventional cell.", "The remaining notes are on the crystal's structure and ground state.", "In our tests on oxides, the gap in r²SCAN with a U missed measured ones by 0.5 eV on average, and was about as often too wide as too narrow."], "caution": "Some of these results are doubtful; see the notes after them.", "structure": {"cell": {"a": 8.623, "b": 12.614, "c": 7.374, "beta": 93.75}, "sites": [["K", "4e", 0.0932, 0.1106, 0.1964], ["K", "4e", 0.3658, 0.0143, 0.7237], ["Mo", "4e", 0.4361, 0.2336, 0.4321], ["H", "4e", 0.0018, 0.6215, 0.9216], ["H", "4e", 0.0758, 0.119, 0.7703], ["C", "4e", 0.2112, 0.7456, 0.5634], ["C", "4e", 0.271, 0.6321, 0.526], ["O", "4e", 0.0515, 0.0739, 0.6658], ["O", "4e", 0.0693, 0.7381, 0.0603], ["O", "4e", 0.1774, 0.5595, 0.4937], ["O", "4e", 0.2648, 0.1946, 0.9214], ["O", "4e", 0.317, 0.6853, 0.092], ["O", "4e", 0.3846, 0.1053, 0.3675], ["O", "4e", 0.4185, 0.6236, 0.5257], ["O", "4e", 0.4746, 0.2165, 0.675]], "relaxed_in": "r²SCAN+U+rVV10 (U = 2.7 eV on Mo)", "starting_structure": "a calculated one from the Materials Project"}, "values": {"electron_mass_mₑ": 2.8, "electron_masses_by_direction_mₑ": {"along c": 0.97, "along b": 49, "normal to the bc plane": "over 50"}, "electron_density_of_states_mass_mₑ": 11, "effective_density_of_conduction_states_at_300_K_per_cm3": 8.8e+20, "conduction_bottom_at": "near k = (0.13, 0, 0.42)", "distance_to_the_next_conduction_band_eV": 0.0, "hole_mass_mₑ": 34, "hole_masses_by_direction_mₑ": {"at 12° from the normal to the bc plane": 25, "along b": 27, "at 12° from c": "over 50"}, "hole_density_of_states_mass_mₑ": 19, "effective_density_of_valence_states_at_300_K_per_cm3": 2e+21, "valence_top_at": "zone-boundary point k = (0.5, 0, 0)", "distance_to_the_next_valence_band_eV": 0.0}, "ground_state": {"method": "r²SCAN+U+rVV10", "program": "dft", "energy_above_hull_meV_per_atom": 92, "magnetic_order": "none"}, "notes_on_the_results": {"notes": ["Electrons, whose edge lies at a point near k = (0.13, 0, 0.42): 0.97 mₑ along c, 49.4 along b and 87 normal to the bc plane, with a harmonic mean of 2.81. Their density-of-states mass, with all bands and valleys, is 10.7 mₑ. At the edge's own wavevector, the next band lies 0.03 eV higher. Among the states within 0.1 eV of the edge, that vertical distance falls to zero.", "Holes, whose edge lies at the zone-boundary point k = (0.5, 0, 0): 24.6 mₑ at 12° from the normal to the bc plane, 26.7 along b and 110 at 12° from c, with a harmonic mean of 34.3. Their density-of-states mass, with all bands and valleys, is 18.7 mₑ. At the edge's own wavevector, the next band lies 0.03 eV lower. Among the states within 0.1 eV of the edge, that vertical distance falls to zero."], "on_the_method": {"known_error": "We have no test on bands as narrow as its holes', whose masses depend strongly on the functional and the U, and whose real carriers often hop as small polarons."}}, "run_times": {"this_property": ["r²SCAN+U+rVV10 single point with band energies, 7 runs (60 atoms, 48 k-points): from 19 s (bands at 1 k-point) to 2.3 min (bands at 189 k-points) on 16 vCPUs (AMD EPYC), summing to 9.8 min.", "BoltzTraP2, band interpolation and Boltzmann transport (60 atoms, 16 bands, 641 irreducible k-points): 13 s on 4 vCPUs (AMD EPYC).", "Together these used 2.6 vCPU-hours."]}}